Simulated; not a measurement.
{"formula": "SrCa3Ge2", "space_group": "Pmc2_1", "property": "point defect", "of": {"defect": "interstitial Ca"}, "method": {"name": "HSE06 supercell at one k-point, with the atoms held where r²SCAN left them after a search in PBEsol, and corrected for its size", "program": "VASP 6.6.1, with our DFT code for the band gap and the permittivities, and pydefect 0.10.1 for the correction"}, "notes": ["Charges from +2 to 0 were calculated, in a supercell of 48 atoms whose images lie 12.0 Å apart. There, at one mean-value k-point, away from Γ, VASP relaxed six defect structures with PBEsol, and then, with r²SCAN, the best at each charge that the defect held. A relaxation stops, often at its first step in the second functional, once it is predicted to gain under 4 meV more in the first or 8 meV in the second, and that gain is counted. One that runs out of steps may have up to 50 meV left. The size correction (after Kumagai and Oba) uses a static permittivity of 23 to 26 by axis.", "Only its likeliest places were calculated, so a lower one may have been missed. Only the nearest neighbours are listed, so longer bonds may be left out.", "A shallow level's depth isn't the hybrid's own, since the model takes its mass and permittivity from the study in r²SCAN."], "caution": "Some of these results are doubtful; see the notes after them.", "structure": {"cell": {"a": 4.894, "b": 9.051, "c": 7.909}, "sites": [["Sr", "2a", 0, 0.071, 0], ["Ca", "2a", 0, 0.33, 0.3693], ["Ca", "2b", 0.5, 0.1798, 0.6684], ["Ca", "2b", 0.5, 0.4262, 0.0429], ["Ge", "2a", 0, 0.3563, 0.7557], ["Ge", "2b", 0.5, 0.1489, 0.2795]], "relaxed_in": "r²SCAN", "starting_structure": "a calculated one from the Alexandria database"}, "values": {"host_band_gap_eV": 0.82, "stable_charges": [2, 1, 0], "further_charges_may_be_stable": true, "transition_levels": [{"charges": "+2/+1", "above_valence_band_eV": 0.79, "below_conduction_band_eV": 0.03, "kind": "shallow donor"}, {"charges": "+1/0", "above_valence_band_eV": 0.82, "below_conduction_band_eV": 0.0, "kind": "shallow donor"}]}, "ground_state": {"method": "r²SCAN", "program": "our DFT code", "energy_above_hull_meV_per_atom": 6, "magnetic_order": "none"}, "notes_on_the_results": {"notes": ["VASP then ran HSE06 on two of the defect's structures and on the perfect cell, with the atoms held. Those are the states that were stable in r²SCAN or might become so, and the hybrid hasn't tested any other charge. The valence-band top is the perfect cell's highest level, moved by r²SCAN's step from its k-point to the true top, and the gap of 0.8 eV is HSE06's by our DFT code.", "As the Fermi level rises through the gap, the defect's charge goes from +2 to +1, then 0. (+2/+1) is shallow: no deeper state of its electron was found, and a hydrogen-like model with a calculated band mass of 0.28 free-electron masses binds it by roughly 0.025 eV. (+1/0) is shallow: no deeper state of its electron was found, and a hydrogen-like model with a calculated band mass of 0.28 free-electron masses binds it by under 0.01 eV. No negative state was found to be stable in the gap.", "Counting from the valence-band top, the study from r²SCAN's energies, in the same gap, has (+2/+1) shallow, about 0.025 eV from the conduction-band bottom by a hydrogen-like model; (+1/0) shallow, under 0.01 eV from the conduction-band bottom by a hydrogen-like model.", "At a charge of +2, it has 3 Ca at 2.81 to 3.16 Å, 4 Ge at 2.83 to 3.14 Å and 1 Sr at 3.07 Å.", "In HSE06 some of the charge is in a band at a charge of +1, so that state is left out.", "No run was made at a negative charge, since the search stops where PBEsol shows no level of the defect's own for more electrons, so such a state isn't ruled out.", "These further numbers aren't settled. A state at a charge of +1 isn't counted, since some of the charge is in a band. If it is counted, then by HSE06's own states, at +2 and +1, (+2/+1) lies 0.12 eV inside the conduction band. The energy of so spread an electron depends on the cell. At its one k-point, the perfect crystal's lowest empty level lies 0.51 eV above the conduction-band bottom, and the electron gains up to 0.09 eV by exchange with itself.", "The remaining notes are on the crystal's structure and ground state.", "At its size, the gap in r²SCAN is typically 20 to 40% too narrow, by our tests, and can be under half the real one."], "on_the_method": {"known_error": "This sort of defect wasn't checked systematically, but donors' levels deeper than 0.1 eV were 0.3 eV from measured ones on average, and anion vacancies' 0.5 eV."}}, "run_times": {"this_property": ["Our DFT code, r²SCAN single point (12 atoms, 45 k-points): 31 s on 4 vCPUs (Intel Xeon).", "Our DFT code, HSE06 single point with band energies (12 atoms, 54 k-points, bands at 2 k-points): 3.1 min on 16 vCPUs (AMD EPYC).", "Our DFT code, r²SCAN single point with band energies (12 atoms, 72 k-points, bands at 4 k-points): 28 s on 4 vCPUs (Intel Xeon).", "Our DFT code, r²SCAN DFPT Γ-point phonons, permittivity and Born charges with their ground state (12 atoms, 108 k-points, further k-points of its own for the field's response): 2.1 min on 16 vCPUs (AMD EPYC).", "pydefect, finite-size charge corrections, 7 runs: 2 to 3 s each on 4 vCPUs (AMD EPYC), summing to 17 s.", "Its runs, timed or not, include those on the perfect crystal, and the semilocal search for the defect's structures."]}}